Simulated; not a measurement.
{"formula": "NbV2Fe3", "space_group": "P4/mmm", "property": "optical response and colour of a metal", "method": {"name": "r²SCAN", "program": "dft", "known_error": "In our tests on 21 metals, its reflectance near 633 nm missed the measured one by 4 percentage points in the median, but by 19 to 28 in copper, TiN and AuAl₂, and in an earlier test by 38 in VN."}, "notes": ["The spectrum is that of independent particles, without local fields or spin–orbit coupling. The free electrons' damping isn't calculated, but taken as 0.1 eV. The transitions between bands are smeared by 0.1 eV, and their lifetimes, which would smooth peaks and dips, are left out.", "A reflectance is a flat surface's at normal incidence, and the colour is that of its mirror reflection in daylight. They and ε are means over polarisations. The film is free-standing and has that mean ε, and the sunlight is AM1.5G. The sphere is far smaller than the wavelength, and a value for a range is a mean over photon energy. The dip is the lowest clear local minimum from 390 to 750 nm, and its place is only rough.", "These are the figures of the magnetic order that is given, and can change much with that order. The plasma energy and colour can be far off if the moments are false.", "The lowest plasmon is taken as the first energy at which ε₁ rises through zero with an ε₂ under 2, or under 5 if that zero is sharp. The strongest peak of energy loss can lie far higher. Over 8 eV ε₁ often grazes zero, so the plasmon can be many eV wide, and another zero could have counted. Its energy hasn't been tested against measurement.", "The remaining notes are on the crystal's structure and ground state.", "r²SCAN puts the magnetic metals Cr, Fe and Co too low in energy beside many of their compounds, so one that has been made can seem unstable, most of all where that element is among its competing phases.", "r²SCAN can give a metal moments that are too large, or that the real one lacks, and can choose the wrong order."], "values": {"unscreened_plasma_energy_of_free_electrons_eV": 4.57, "least_unscreened_plasma_energy_over_polarisations_eV": 3.27, "polarisation_of_plasmon_and_onset": "across c", "lowest_plasmon_eV": 16.71, "interband_onset_eV": null, "reflectance_percent": {"450 nm": 52, "550 nm": 49, "633 nm": 54, "650 nm": 56}, "permittivity_at_633_nm": {"ε1": -0.81, "ε2": 20}, "dip_in_reflectance": {"wavelength_nm": 530, "reflectance_percent": 49}, "interband_ε2": {"0.5 eV": 102, "0.75 eV": 57, "1 eV": 41, "1.25 eV": 31, "1.5 eV": 28, "2 eV": 19, "3 eV": 23, "5 eV": 9.7}, "plasmonic_quality_−ε1/ε2_at_633_nm": 0.04, "colour_CIELAB": {"L*": 76, "a*": 3, "b*": -1, "C*": 4}, "sunlight_absorbed_by_an_opaque_piece_percent": 39, "daylight_through_a_10_nm_film_percent": 23, "width_of_hyperbolic_range_eV": 0.0, "absorption_of_a_small_sphere_in_water_um2_per_um3": {"400 to 700 nm": 11, "700 to 1350 nm": 4.7}, "mean_interband_ε2_from_800_to_2500_nm": 47}, "structure": {"cell": {"a": 2.958, "c": 9.118}, "sites": [["Nb", "1a", 0, 0, 0], ["V", "2g", 0, 0, 0.3393], ["Fe", "1d", 0.5, 0.5, 0.5], ["Fe", "2h", 0.5, 0.5, 0.1882]], "relaxed_in": "r²SCAN", "starting_structure": "a calculated one from the Alexandria database"}, "ground_state": {"method": "r²SCAN", "program": "dft", "energy_above_hull_meV_per_atom": 88, "magnetic_order": "ferrimagnetic"}, "notes_on_the_results": {"notes": ["The free electrons' plasma energy is 4.57 eV (5.1 across c and 3.3 along c). The plasmon is given for light polarised across c, where the crystal conducts best. That polarisation's ε₁ first rises through zero at 2.00 eV, but with an ε₂ of 20 that is too damped to count as a plasmon. The lowest zero that is sharp, or has little loss, is the plasmon at 16.71 eV.", "Up to 8 eV, the mean ε₂ of the transitions between bands has a local peak of 24 at 3.4 eV. For light polarised across c, the ε₂ of the transitions between bands is already over 1 at 0.3 eV, the lowest energy that is looked at, so no onset is given. A clear window, in which it stays under 1 just above the plasmon, is looked for only where the plasmon lies under 5 eV.", "The absorption of a small sphere of it in water has no strong, clear peak between 0.5 and 5 eV, but rises to 50 μm² per μm³ by 5 eV. The sphere's plasmon needs ε₁ near −3.5 and a small ε₂.", "From 0.3 eV, the lowest energy that is looked at, to 0.54 eV, ε₁ is negative for one polarisation and positive for another, and that is the widest of several such stretches. But to count as hyperbolic it has to be larger in size than ε₂ in both, and no such range is 0.05 eV wide. Within that stretch it comes nearest at 0.38 eV, where ε is −132 + 155i across c and 41 + 138i along c."]}, "run_times": {"this_property": ["r²SCAN single point with independent-particle optics (6 atoms, 1,152 k-points, 104 bands, k·p interpolation between the k-points, spin-polarised): 2.5 min on 4 vCPUs (AMD EPYC)."]}}